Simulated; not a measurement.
{"formula": "Ba3Pb2MgO6", "space_group": "P-3m1", "property": "effective masses", "method": {"name": "r²SCAN without spin–orbit coupling or phonons, as the bare bands' conductivity masses, averaged over each edge's carriers at 300 K", "program": "The DFT code and BoltzTraP2 26.3.1", "known_error": "We have no test on bands as narrow as its holes', whose masses depend strongly on the functional, and whose real carriers often hop as small polarons, while in our tests the electrons' masses of 12 semiconductors were 8% off HSE06's."}, "notes": ["A carrier's mass is the harmonic mean over directions.", "The distance to the next band is the least at one k-point, among the states within 0.1 eV of the edge.", "Spin–orbit coupling on its heavy atoms can change the masses markedly.", "The remaining notes are on the crystal's structure and ground state.", "The gap in r²SCAN is typically 20 to 30% too narrow, by our tests."], "caution": "Some of these results are doubtful; see the notes after them.", "values": {"electron_mass_mₑ": 0.5, "electron_masses_by_direction_mₑ": {"in the ab plane": 0.43, "along c": 0.71}, "electron_density_of_states_mass_mₑ": 0.8, "effective_density_of_conduction_states_at_300_K_per_cm3": 1.8e+19, "conduction_bottom_at": "K", "distance_to_the_next_conduction_band_eV": 2.22, "hole_mass_mₑ": 4.4, "hole_masses_by_direction_mₑ": {"in the ab plane": 3.6, "along c": 7.5}, "hole_density_of_states_mass_mₑ": 6.1, "effective_density_of_valence_states_at_300_K_per_cm3": 3.8e+20, "valence_top_at": "Γ", "distance_to_the_next_valence_band_eV": 0.07}, "structure": {"cell": {"a": 6.021, "c": 6.961}, "sites": [["Ba", "1a", 0, 0, 0], ["Ba", "2d", "1/3", "2/3", 0.3826], ["Pb", "2d", "1/3", "2/3", 0.8596], ["Mg", "1b", 0, 0, 0.5], ["O", "6i", 0.1642, 0.8358, 0.6852]], "relaxed_in": "r²SCAN", "starting_structure": "a calculated one from the Alexandria database"}, "ground_state": {"method": "r²SCAN", "program": "dft", "energy_above_hull_meV_per_atom": 57, "magnetic_order": "none"}, "notes_on_the_results": {"notes": ["With spin–orbit coupling the conduction bottom is at A, so the electrons' masses may differ from these."]}, "run_times": {"this_property": ["r²SCAN single point with band energies, 3 runs (12 atoms, 4×4×4 k-mesh): from 9 s (bands at 1 k-point) to 27 s (bands at 38 k-points) on 4 vCPUs (Intel Xeon), summing to 55 s.", "r²SCAN single point with band energies, 4 runs (12 atoms, 4×4×4 k-mesh): from 5 s (bands at 232 k-points) to 20 s (bands at 320 k-points) on 16 vCPUs, summing to 39 s.", "BoltzTraP2, band interpolation and Boltzmann transport (12 atoms, 8 bands, 490 irreducible k-points): 17 s on 4 vCPUs (Intel Xeon).", "Together these used 15 vCPU-minutes."]}}